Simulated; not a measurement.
{"property": "capture of carriers at a defect's level", "host": "4H-SiC", "formula": "SiC", "space_group": "P6_3mc", "defect": "an interstitial C", "symbol": "C_i", "level": "(+2/+1)", "series": ["Capture at the levels of C_i in 4H-SiC", "Capture at the (+2/+1) level of C_i in 4H-SiC, alone and with a neighbouring defect", "Capture at the (+2/+1) level of interstitials in 4H-SiC", "Capture at the (+2/+1) level of interstitial C, in several hosts"], "method": "Every value is calculated by DFT, and not measured, in our plane-wave PAW DFT code. Each is under its method's name: the screened hybrid HSE06; DD-r²SCAN, which is r²SCAN with a share of 1/ε∞ = 0.151 of unscreened exact exchange; the middle-range hybrid HISS; or plain r²SCAN, whose gap is too narrow. The cell has 160 sites, on r²SCAN's lattice, with a shifted 2×2×2 k-mesh and smooth cutoffs centred on 390 eV (HSE06, DD-r²SCAN, HISS and r²SCAN). Each charge's start came from a search of many sites, shapes and spins in r²SCAN and HSE06, on an earlier build. HSE06 relaxed those starts. To find two states that a downhill path joins, one charge's structure is then given the other charge and relaxed. Each method relaxed both states at those spins, and followed each along the line through the minima, with closed shells kept unpolarised. Lower electronic states were searched for at both minima's structures, and not at the other points. The points take a looser SCF tolerance than the default, which moved a test's energy by under 0.2 meV. Where the carrier leaves its orbital on the defect, the difference of the two curves is extended as a straight line. Levels have Kumagai and Oba's correction (Phys. Rev. B 89, 195205), and count from that method's own band edges. The ions beyond the cell are added, as a second vibration that a point charge displaces, to the relaxation energies, Huang–Rhys factors, light, barriers and cross-sections. Cross-sections follow Alkauskas, Yan and Van de Walle (Phys. Rev. B 90, 075202), on each method's anharmonic curves. All take HSE06's electron–phonon coupling with the bands within 26 meV of the edge, uncorrected for the cell's charge, and a point charge's Sommerfeld factor at HSE06's harmonic mean mass. That analysis is by our own code. There is no spin–orbit coupling, dispersion term, vibrational entropy or narrowing of the gap by vibrations.", "lab_check": {"result": "This kind missed most of the marks that were set before it was compared with measurements. Only its levels passed. The figures are HSE06's, mostly for Si, Ge and GaN, and no gate oxide or silicon nitride was checked.", "levels": "Passed in HSE06 and DD-r²SCAN, and missed in the other two. 55 of 57 were found, and missed by 0.13 eV on average (10% of the gap), and by up to 0.67. DD-r²SCAN's missed by 0.13, HISS's by 0.18 and r²SCAN's by 0.28. Differences within a host missed by 0.14 eV, which is 90% of their mean size, though those over 0.2 eV had the right sign in 93% of pairs. The only three in oxides (Ga₂O₃ and ZnO) were all about 0.4 eV too shallow (34 to 71% of their depth). HSE06's gaps of GaN and AlN are 8% too narrow, and the other hybrids' 5 to 16% too wide. Oxides' gaps may be further off.", "relaxation_energies": "Missed. 20 were too large by 0.17 eV on average (53% of the measured mean), as an offset and not a factor, and the other hybrids' were larger still. In GaN about 0.07 eV of that comes from how the measured ones are defined. Changes within a host were good to 28%, and those over 0.1 eV had the right sign in 96% of pairs. Ten phonon energies were 37% too low, largely as they leave out the ions beyond the cell.", "light": "Missed. All 16 energies were too low, by 0.45 eV on average (17%; DD-r²SCAN's missed by 12% and HISS's by 11%) and by up to 1.3 in ZnO, though changes over 0.2 eV within a host all had the right sign. Ten widths in GaN were within 11% on average, but their order was unreliable.", "cross_sections": "Missed badly. 30 of 44 got a value. The 16 that release under three times their relaxation energy were off by a median factor of 10, and by up to 10⁵. The other 14 were off by a median factor of about 6,000, and by up to 10¹⁰ or more, nearly all too low, as were all 7 at attractive centres.", "barriers": "Missed. The cross-sections' own had a value for only 11, which missed by 0.02 eV on average, or as much as their size. Of the 16 classical barriers on the curves, 8 were under 0.1 eV, and the rest were 0.12 to 2.3 eV. So a high barrier or a small cross-section here doesn't show that the real capture is slow."}, "known_error": "A random sample, of 69 levels of 25 defects, was repeated in HSE06 in a cell about twice as large, at one k-point. In gaps over 2 eV the levels moved by 0.3% of the gap on average, the relaxation energies by 1.5% of their mean and the barriers by 5% of theirs. In narrower gaps those were 1.3%, 7% and 27%, the last mostly in a few cases. Cross-sections typically moved under twofold, but at worst by over 10⁵ (in Ge). By the later, fuller set of those repeats, about one in nine distances between the minima, and one in seven Huang–Rhys factors, moved by 10% or more. Searching 26 crossings in all coordinates changed their barriers by about 20% of their mean, and lowered 5 by over 0.1 eV. In a small cell, VASP's HSE06 repeated 172 sums of the two relaxation energies to 0.3% of their mean in the wider gaps, and to 0.5% in the narrower. In one more it ended in another electronic state, and was 55% higher. A barrier that rests on an extended curve is rough. Searching 61 defects again, with three times the random moves, found a lower state at 7 of their 183 stable charges (4%).", "definitions": "Q is the mass-weighted distance along the straight line from the higher charge's minimum (x = 0) to the lower's (x = 1). A charge's relaxation energy is its energy at the other's structure above its own minimum. Its phonon energy is from the cell's curvature along Q about that minimum, and its Huang–Rhys factor counts the phonons in its relaxation. A barrier on the curves is the least classical energy at which the two states meet, with the carrier at its band's edge. Tunnelling or a crossing off the line can make a real activation energy far lower, and a repulsive centre's field adds to it. Marcus's is (released − λ)²/4λ, for the mean relaxation energy λ, where the two are within twofold. A capture is inverted if it releases more than the final charge's relaxation energy. Light's energies are vertical ones, between the level and that band's edge. They're given where they lie in the gap and both charges keep the carrier on the defect, and don't show that it glows. A width is at half height, for a Gaussian. It takes one vibration along the line for all those in the cell, and so is narrower than they would give wherever soft and stiff ones both take part. A cross-section is for direct capture by many phonons alone, into one final structure, and is the coefficient over √(3kT/m), with the density-of-states mass. It leaves out capture through excited or hydrogen-like states, other vibrations, Auger capture and light, so a real one can be far larger. The carrier is taken to be in its band, though many oxides trap holes by themselves. A host's atom between the sites, with an empty site beside it, has sometimes just swung aside by about 1 Å, with its bonds whole. A small v is a vacancy.", "band_gap_eV": {"HSE06": 3.14, "DD-r²SCAN": 3.5, "HISS": 3.68, "r²SCAN": 2.61}, "level_above_valence_band_eV": {"HSE06": 1.0, "DD-r²SCAN": 1.08, "HISS": 1.17, "r²SCAN": 0.65}, "distance_between_the_minima_u½Å": {"HSE06": 1.07, "DD-r²SCAN": 1.03, "HISS": 1.06, "r²SCAN": 1.0}, "longest_move_of_an_atom_Å": {"HSE06": 0.09, "DD-r²SCAN": 0.08, "HISS": 0.09, "r²SCAN": 0.08}, "part_of_each_relaxation_energy_from_ions_beyond_the_cell_eV": 0.09, "states": [{"charge": 2, "net_spin_μB": 0, "relaxation_energy_eV": {"HSE06": 0.54, "DD-r²SCAN": 0.54, "HISS": 0.6, "r²SCAN": 0.48}, "phonon_energy_meV": {"HSE06": 58, "DD-r²SCAN": 60, "HISS": 62, "r²SCAN": 58}, "Huang_Rhys_factor": {"HSE06": 8.5, "DD-r²SCAN": 8.3, "HISS": 9.0, "r²SCAN": 7.5}}, {"charge": 1, "net_spin_μB": 1, "structure_in_HSE06": "One C lies 0.66 Å from a 4-fold site of C, with 1 C at 1.31 Å and 2 Si at 1.83 to 1.84 Å.", "relaxation_energy_eV": {"HSE06": 0.53, "DD-r²SCAN": 0.52, "HISS": 0.59, "r²SCAN": 0.46}, "phonon_energy_meV": {"HSE06": 60, "DD-r²SCAN": 62, "HISS": 64, "r²SCAN": 60}, "Huang_Rhys_factor": {"HSE06": 8.0, "DD-r²SCAN": 7.7, "HISS": 8.5, "r²SCAN": 6.9}}], "electron_capture": {"reaction": "C_i(+2) + e⁻ → C_i(+1)", "centre": "attractive", "energy_released_eV": {"HSE06": 2.14, "DD-r²SCAN": 2.43, "HISS": 2.51, "r²SCAN": 1.96}, "barrier_rests_on_an_extended_curve_in": "HSE06, DD-r²SCAN, HISS and r²SCAN", "barrier_on_the_curves_eV": {"DD-r²SCAN": "over 2.5"}, "Marcus's_barrier_eV": {"HSE06": 1.2, "DD-r²SCAN": 1.69, "HISS": 1.54, "r²SCAN": 1.19}, "emitted_light_eV": {"HSE06": 1.61, "DD-r²SCAN": 1.91, "HISS": 1.92, "r²SCAN": 1.5}, "its_width_at_0_K_eV": {"HSE06": 0.41, "DD-r²SCAN": 0.42, "HISS": 0.45, "r²SCAN": 0.39}, "absorbed_light_that_frees_the_carrier_eV": {"HSE06": 2.68, "DD-r²SCAN": 2.97, "HISS": 3.11, "r²SCAN": 2.44}, "doubts_on_the_cross_section": "In HSE06 the capture releases over three times its relaxation energy, where one vibration gives far too little, and other routes usually take over. An attractive centre often captures much faster through its hydrogen-like states.", "direct_multiphonon_cross_section_at_300_K_cm²": {"HSE06": 1.3e-22, "DD-r²SCAN": "under 1e-24", "HISS": 2.6e-24, "r²SCAN": 3.7e-22}, "in_HSE06": {"coupling_eV_per_u½Å": 0.023, "coupling_taken_at": "C_i(+1)", "Sommerfeld_factor_at_300_K": 19.0, "coefficient_at_300_K_cm³_per_s": 2.5e-15, "cross_section_cm²": {"150 K": 9.5e-23, "450 K": 4e-22}, "its_activation_energy_near_300_K_eV": 0.05}}, "hole_capture": {"reaction": "C_i(+1) + h⁺ → C_i(+2)", "centre": "repulsive", "energy_released_eV": {"HSE06": 1.0, "DD-r²SCAN": 1.08, "HISS": 1.17, "r²SCAN": 0.65}, "barrier_on_the_curves_eV": {"r²SCAN": 0.02}, "Marcus's_barrier_eV": {"HSE06": 0.1, "DD-r²SCAN": 0.14, "HISS": 0.14, "r²SCAN": 0.02}, "emitted_light_eV": {"HSE06": 0.46, "DD-r²SCAN": 0.53, "HISS": 0.57, "r²SCAN": 0.17}, "absorbed_light_that_frees_the_carrier_eV": {"HSE06": 1.53, "DD-r²SCAN": 1.59, "HISS": 1.76, "r²SCAN": 1.1}, "direct_multiphonon_cross_section_at_300_K_cm²": {"HSE06": 6.5e-19, "DD-r²SCAN": 3.3e-19, "HISS": 3.1e-19, "r²SCAN": 3e-18}, "its_range_among_the_hybrids_in_decades": 0.3, "in_HSE06": {"coupling_eV_per_u½Å": 0.019, "coupling_taken_at": "C_i(+2)", "Sommerfeld_factor_at_300_K": 0.0028, "coefficient_at_300_K_cm³_per_s": 5.9e-12, "cross_section_cm²": {"150 K": 9.3e-20, "450 K": 1.8e-18}, "its_activation_energy_near_300_K_eV": 0.07}}, "agreement_between_methods": {"the_level_lies": {"in the gap's lower half": "HSE06, DD-r²SCAN, HISS and r²SCAN"}, "the_lower_barrier_on_the_curves_is": {"the hole's": "HSE06, DD-r²SCAN, HISS and r²SCAN"}, "the_electron's_capture_is": {"inverted": "HSE06, DD-r²SCAN, HISS and r²SCAN"}, "the_hole's_capture_is": {"inverted": "HSE06, DD-r²SCAN, HISS and r²SCAN"}, "range_of_λ_among_the_hybrids_as_percent_of_its_mean": 12}, "atoms_in_HSE06": {"orbital_that_takes_the_carrier": "By Löwdin's projections at x = 0.5 and one k-point, which can make like atoms differ, it has 44% on C2 (mostly p) and 20% on C1 (mostly p), and 3% on the half of the atoms that is furthest from the defect.", "bonds_and_near_distances_that_change_most_Å_from_+2_to_+1": ["Si2–C1 1.906 → 1.835", "Si3–C2 1.889 → 1.826", "Si1–C1 1.892 → 1.834", "Si4–C2 1.888 → 1.831", "C2–C1 1.256 → 1.308", "Si5–C3 1.887 → 1.858"], "columns": "atom | place at x = 0, in Å from the defect's middle | move to x = 1, in Å | moments at x = 0 and 1, in μB | Bader charges likewise", "nearest_atoms": ["C1 | 0.00 0.00 0.00 | -0.01 -0.01 -0.01 | 0.00 0.24 | -0.96 -1.24", "C2 | 0.89 0.51 0.72 | 0.00 0.01 0.05 | 0.00 0.32 | -1.01 -1.29", "Si1 | -1.36 -0.79 1.05 | 0.05 -0.03 -0.04 | 0.00 0.05 | 2.87 2.88", "Si2 | 0.39 0.23 -1.85 | -0.05 0.03 0.06 | 0.00 0.05 | 2.88 2.90", "Si3 | 0.50 2.31 1.14 | 0.04 -0.03 -0.04 | 0.00 0.05 | 2.87 2.88", "Si4 | 2.25 -0.73 1.14 | -0.06 0.03 0.04 | 0.00 0.04 | 2.87 2.88", "C3 | -1.12 -2.48 0.37 | -0.02 -0.05 0.00 | 0.00 0.03 | -2.83 -2.87", "Si5 | -2.67 -3.35 1.01 | -0.01 -0.01 0.00 | 0.00 0.01 | 2.86 2.87"]}, "curves_in_HSE06": {"columns": "x | Q in u½Å | the cell's energy in eV above its own minimum, of C_i(+2) | of C_i(+1). Brackets mark a point that the curve leaves out, as one charge's electrons are changing their state there or before it, and a dash one that wasn't obtained.", "points": ["-2.36 | -2.52 | 2.601 | –", "-1.74 | -1.85 | 1.401 | –", "-1.14 | -1.21 | 0.601 | –", "-0.55 | -0.59 | 0.141 | (0.943)", "0.00 | 0.00 | 0.000 | 0.441", "0.25 | 0.27 | 0.029 | 0.262", "0.50 | 0.53 | 0.114 | 0.120", "0.75 | 0.80 | 0.256 | 0.031", "1.00 | 1.07 | 0.453 | 0.000", "2.09 | 2.23 | 1.930 | 0.603", "2.66 | 2.83 | 3.047 | 1.401", "3.26 | 3.47 | (4.397) | 2.598"]}, "host_crystal": {"primitive_cell_Å": ["3.0779 0.0000 0.0000", "-1.5390 2.6655 0.0000", "0.0000 0.0000 10.0772"], "supercell_matrix": [[0, 4, 0], [2, -1, -1], [-5, -2, 0]], "nearest_image_Å": 12.3, "means_over_directions_in_r²SCAN": {"optical_permittivity": 6.64, "static_permittivity": 10.0, "mean_longitudinal_optical_phonon_meV": 121}, "masses_of_one_band_and_valley_in_HSE06": {"electron": {"density_of_states": 0.35, "harmonic_mean": 0.34}, "hole": {"density_of_states": 1.6, "harmonic_mean": 0.68}}}, "run_times": ["HSE06 relaxation and search for lower electronic states in our DFT code, 3 runs (161 atoms): 21 to 28 s each on one H200.", "HSE06 in our DFT code: both charges' relaxations, the points of both curves, and the searches for lower electronic states (161 atoms): 165 s on one H200.", "HSE06 relaxation of the perfect supercell, and band edges in the primitive cell, in our DFT code (160 atoms): 12 s on one H200.", "HSE06 electron–phonon couplings with the band edges in our DFT code (161 atoms): 106 s on one H200.", "DD-r²SCAN in our DFT code: both charges' relaxations, the points of both curves, and the searches for lower electronic states (161 atoms): 215 s on one H200.", "DD-r²SCAN relaxation of the perfect supercell, and band edges in the primitive cell, in our DFT code (160 atoms): 15 s on one H100.", "HISS in our DFT code: both charges' relaxations, the points of both curves, and the searches for lower electronic states (161 atoms): 216 s on one H200.", "HISS relaxation of the perfect supercell, and band edges in the primitive cell, in our DFT code (160 atoms): 33 s on one H200.", "r²SCAN in our DFT code: both charges' relaxations, the points of both curves, and the searches for lower electronic states (161 atoms): 448 s on 32 vCPUs (AMD EPYC).", "r²SCAN relaxation of the perfect supercell, and band edges in the primitive cell, in our DFT code (160 atoms): 17 s on 32 vCPUs (AMD EPYC)."]}